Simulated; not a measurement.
{"formula": "ZrTi2Ni4As4", "space_group": "Pm", "property": "electric field gradients and quadrupole couplings", "method": {"name": "r²SCAN", "program": "our DFT code", "known_error": "In our tests on 74 crystals, 83 quadrupole couplings of various elements lay typically 10% from the measured ones, and within 25% four times in five, though small ones can be far off."}, "notes": ["The gradients are for atoms at rest. Vzz is the tensor's principal value of largest size. A coupling is the size of eQVzz/h, for the isotope's tabulated quadrupole moment Q (Stone, IAEA, INDC(NDS)-0833, 2021). A site's number counts its element's sites in the structure's order.", "The gradient at Ni1, Ni2, Ni3 and Ni4 is less sure than the known error says. In our repeats of gradients over 0.3 × 10²¹ V/m² that passed our other checks, our DFT code's and VASP's sizes differed by over a quarter at 17 of 48 sites of Ni and 12 of 44 of Ir, against 4% of all others."], "caution": "Some of these results are doubtful; see the notes after them.", "structure": {"cell": {"a": 6.22, "b": 3.734, "c": 7.109, "beta": 89.92}, "sites": [["Zr", "1a", 0, 0, 0], ["Ti", "1b", 0.0596, 0.5, 0.3778], ["Ti", "1b", 0.5481, 0.5, 0.504], ["Ni", "1a", 0.3826, 0, 0.2506], ["Ni", "1a", 0.8928, 0, 0.6283], ["Ni", "1b", 0.1497, 0.5, 0.7438], ["Ni", "1b", 0.6725, 0.5, 0.131], ["As", "1a", 0.2766, 0, 0.5785], ["As", "1a", 0.7647, 0, 0.3203], ["As", "1b", 0.3024, 0.5, 0.0635], ["As", "1b", 0.7534, 0.5, 0.8044]], "relaxed_in": "r²SCAN", "starting_structure": "a calculated one from the Open Quantum Materials Database"}, "values": {"sites": {"Zr": {"Vzz_1e21_V_per_m2": -5.53, "asymmetry": 0.95, "isotope": "91Zr", "quadrupole_coupling_size_MHz": 23.5, "highest_NQR_line_MHz": 6.28}, "Ti1": {"Vzz_1e21_V_per_m2": -2.37, "asymmetry": 0.13, "isotope": "49Ti", "quadrupole_coupling_size_MHz": 14.1, "highest_NQR_line_MHz": 3.02}, "Ti2": {"Vzz_1e21_V_per_m2": -2.11, "asymmetry": 0.49, "isotope": "49Ti", "quadrupole_coupling_size_MHz": 12.6, "highest_NQR_line_MHz": 2.63}, "Ni1": {"Vzz_1e21_V_per_m2": 1.67, "asymmetry": 0.48, "isotope": "61Ni", "quadrupole_coupling_size_MHz": 6.52, "highest_NQR_line_MHz": 3.39}, "Ni2": {"Vzz_1e21_V_per_m2": 2.78, "asymmetry": 0.14, "isotope": "61Ni", "quadrupole_coupling_size_MHz": 10.9, "highest_NQR_line_MHz": 5.46}, "Ni3": {"Vzz_1e21_V_per_m2": 1.3, "asymmetry": 0.69, "isotope": "61Ni", "quadrupole_coupling_size_MHz": 5.11, "highest_NQR_line_MHz": 2.75}, "Ni4": {"Vzz_1e21_V_per_m2": -1.0, "asymmetry": 0.98, "isotope": "61Ni", "quadrupole_coupling_size_MHz": 3.9, "highest_NQR_line_MHz": 2.24}, "As1": {"Vzz_1e21_V_per_m2": 8.8, "asymmetry": 0.18, "Vzz_axis": "towards a neighbouring Ni", "isotope": "75As", "quadrupole_coupling_size_MHz": 66.2, "highest_NQR_line_MHz": 33.3}, "As2": {"Vzz_1e21_V_per_m2": -3.72, "asymmetry": 0.89, "Vzz_axis": "at 60° to its shortest bond (to Ni)", "isotope": "75As", "quadrupole_coupling_size_MHz": 27.9, "highest_NQR_line_MHz": 15.7}, "As3": {"Vzz_1e21_V_per_m2": 4.65, "asymmetry": 0.61, "Vzz_axis": "at 60° to its shortest bond (to Ni)", "isotope": "75As", "quadrupole_coupling_size_MHz": 35.0, "highest_NQR_line_MHz": 18.6}, "As4": {"Vzz_1e21_V_per_m2": -12.8, "asymmetry": 0.96, "Vzz_axis": "towards a neighbouring Ti", "isotope": "75As", "quadrupole_coupling_size_MHz": 96.6, "highest_NQR_line_MHz": 55.2}}}, "ground_state": {"method": "r²SCAN", "program": "our DFT code", "energy_above_hull_meV_per_atom": 14, "magnetic_order": "none"}, "notes_on_the_results": {"notes": ["By Löwdin's projections, As1's p orbital along the axis of Vzz holds 1.27 electrons, and the two across it 1.35 each on average; As3's p orbital along the axis of Vzz holds 1.30 electrons, and the two across it 1.31 each on average; As4's p orbital along the axis of Vzz holds 1.37 electrons, and the two across it 1.25 each on average. These counts move charge from anions to cations, so they compare only between sites with like neighbours, and to about 0.03 electron. In our tests an imbalance of under 0.2 electron followed the gradient poorly.", "At Zr, Ti1, Ti2, Ni1, Ni2, Ni3 and Ni4, a coarser mesh of k-points may change the gradient by up to a quarter, or by 0.04 × 10²¹ V/m² where it is small.", "Where the asymmetry is near 1, Vzz's sign and axis say little."]}, "run_times": {"this_property": ["Our DFT code, r²SCAN single point with electric field gradients, 2 runs (11 atoms): 22 s (512 k-points) and 45 s (1,080 k-points) on 16 vCPUs (AMD EPYC).", "Our DFT code, r²SCAN single point (11 atoms, 512 k-points): 21 s on 16 vCPUs (AMD EPYC).", "Together these used 23 vCPU-minutes."]}}